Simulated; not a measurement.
{"formula": "Ag6HfF12", "space_group": "R-3", "property": "Bader charges", "method": {"name": "r²SCAN, with Bader's analysis of the density", "program": "our DFT code", "known_error": "In our tests on over 100 crystals, our DFT code's and VASP's mean charges of an element differed by 0.01 e in the median, and by about 0.3 e at most, in perchlorates, where our DFT code's match a calculation with all the electrons."}, "notes": ["Sites are numbered by element in the order of the structure's list, and are given only where an element's atoms differ by 0.05 e or more.", "A Bader charge is not an oxidation state: in a salt it's usually smaller, and in an alloy it also counts how the atoms share the space.", "Our own script averages the atoms' charges, and gives any maximum of the density on a bond between two like atoms of a non-metal or metalloid to those atoms.", "Electrons between the atoms, as in an electride, count as an atom's unless the density has a maximum there.", "The values leave out spin–orbit coupling.", "The remaining notes are on the crystal's structure and ground state.", "Without a U, r²SCAN can turn an insulating oxide or halide with moments into a metal.", "r²SCAN can give a metal moments that are too large, or that the real one lacks, and can choose the wrong order."], "structure": {"cell": {"a": 10.19, "c": 9.684}, "sites": [["Ag", "18f", 0.0374, 0.2461, 0.6449], ["Hf", "3a", 0, 0, 0], ["F", "18f", 0.0172, 0.2312, 0.3974], ["F", "18f", 0.049, 0.1815, 0.8838]], "relaxed_in": "r²SCAN", "starting_structure": "a calculated one from the Alexandria database"}, "values": {"mean_charges_e": {"Ag": 0.98, "Hf": 2.9, "F": -0.73}, "charges_of_unlike_sites_e": {"F1": -0.7, "F2": -0.76}, "mean_basin_volumes_Å3": {"Ag": 18.4, "Hf": 9.7, "F": 14.1}}, "ground_state": {"method": "r²SCAN", "program": "our DFT code", "energy_above_hull_meV_per_atom": 28, "magnetic_order": "ferromagnetic"}, "notes_on_the_results": {"notes": ["The remaining notes are on the crystal's structure and ground state.", "The ground state's Fermi level lies about 0.3 eV below a gap of about 1.7 eV, with 2 holes between them for every 19 atoms."]}, "run_times": {"this_property": ["Our DFT code, r²SCAN single point with Bader charges (19 atoms, 324 k-points, spin-polarised): 61 s on 16 vCPUs (AMD EPYC)."]}}